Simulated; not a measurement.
{"formula": "Rb3LiSc2Cl9", "space_group": "P-3m1", "property": "relaxed structure and formation energy", "method": {"name": "r²SCAN+rVV10", "program": "dft"}, "notes": ["A learned potential took the relaxation's first steps, and DFT finished it. No distortion of lower symmetry was looked for, except any that an order of spins or orbitals brings, so the crystal may be unstable against one.", "The hull is built from a list of measured and predicted phases of these elements, in the same method. Most of those were relaxed by a learned potential and then loosely by DFT, which in a few left the potential's cell as it was.", "In our tests the cohesive energies of 22 transition metals missed by 0.4 eV per atom on average, and a compound carries its elements' errors in proportion.", "The states at the Fermi level are averaged over about 0.1 eV.", "A label such as Rb1 counts that element's sites, in the structure's order.", "The formation energy is relative to bcc Rb, bcc Li, hcp Sc (ferromagnetic in r²SCAN+rVV10, unlike the real metal; the moments lower that metal by about 40 meV per Sc atom) and Cl₂ molecules.", "Our list of phases has no other structure of this formula, so none was compared.", "Without a U, r²SCAN+rVV10 can turn an insulating oxide or halide with moments into a metal.", "r²SCAN+rVV10 can give a metal moments that are too large, or that the real one lacks, and can choose the wrong order."], "caution": "Some of these results are doubtful; see the notes after them.", "values": {"formation_energy_eV_per_atom": -2.377, "energy_above_hull_meV_per_atom": 17, "cohesive_energy_eV_per_atom": 4.0, "band_gap_eV": 0.0, "states_at_fermi_level_per_eV_per_atom": 0.29, "unenhanced_sommerfeld_coefficient_mJ_per_K2_per_mol_of_atoms": 0.7, "density_g_per_cm3": 2.91, "volume_Å3_per_atom": 25.54, "magnetic_order": "ferromagnetic", "kind_of_order_is_decided_in_this_method": false, "net_moment_μB_per_formula_unit": 1.0, "dimensions_of_bonding": 3, "is_polar": false, "nearest_neighbours_Å": {"Sc–Cl": 2.48, "Li–Cl": 2.53, "Rb–Cl": 3.5}, "neighbours": {"Rb1": "12 Cl (6 at 3.53 and 6 at 3.57 Å) [RbCl₁₂ cuboctahedron]", "Rb2": "12 Cl (3 at 3.50, 6 at 3.57 and 3 at 3.64 Å) [RbCl₁₂ cuboctahedron]", "Li": "6 Cl at 2.53 Å [LiCl₆ octahedron]", "Sc": "6 Cl (3 at 2.48 and 3 at 2.55 Å) [ScCl₆ octahedron]", "Cl1": "2 Sc at 2.55 Å (180° apart) and 4 Rb (2 at 3.57 and 2 at 3.64 Å)", "Cl2": "1 Sc at 2.48 Å, 1 Li at 2.53 Å and 4 Rb (1 at 3.50, 1 at 3.53 and 2 at 3.57 Å)"}, "lowest_mixture_of_other_formulas": [{"formula": "Rb2LiScCl6", "space_group": "Fm-3m", "share_of_atoms": 0.667, "formation_energy_eV_per_atom": -2.426, "structure_is_from": "the Materials Project"}, {"formula": "Rb3ScCl6", "space_group": "P2_1/c", "share_of_atoms": 0.222, "formation_energy_eV_per_atom": -2.457, "structure_is_by_analogy": true}, {"formula": "Sc2Cl3", "space_group": "C2/m", "share_of_atoms": 0.111, "formation_energy_eV_per_atom": -2.083, "structure_is_by_analogy": true}], "energy_above_that_mixture_meV_per_atom": 17}, "structure": {"cell": {"a": 7.133, "c": 8.693}, "sites": [["Rb", "1a", 0, 0, 0], ["Rb", "2d", "1/3", "2/3", 0.3453], ["Li", "1b", 0, 0, 0.5], ["Sc", "2d", "1/3", "2/3", 0.8267], ["Cl", "3e", 0.5, 0, 0], ["Cl", "6i", 0.166, 0.834, 0.6695]], "relaxed_in": "r²SCAN+rVV10", "before_relaxation": {"source": "a calculated one from the Alexandria database", "space_group": "P-3m1", "cell": {"a": 7.255, "c": 8.906}, "sites": [["Rb", "1a", 0, 0, 0], ["Rb", "2d", "1/3", "2/3", 0.3477], ["Li", "1b", 0, 0, 0.5], ["Sc", "2d", "1/3", "2/3", 0.8289], ["Cl", "3e", 0.5, 0, 0], ["Cl", "6i", 0.1679, 0.8321, 0.6718]]}}, "notes_on_the_results": {"notes": ["Through its 6 Cl, Li shares corners with 6 Sc. Through its 6 Cl, Sc shares corners with 3 Li and 3 Sc (Sc–Cl–Sc 180°). That count leaves out Rb.", "The magnetic order is undecided, since the lowest states are too close to rank with confidence.", "The Sc ions lie on a symmetry axis and, by a rough count from the net moment, may have their d level partly filled. Uniform strains that split it led to no clearly lower state, but no run started from a Jahn–Teller distortion that alternates from ion to ion. So r²SCAN+rVV10 could have missed a gap that needs such a distortion, or an order of the orbitals or charges.", "Its Fermi level lies about 0.4 eV above a gap of about 4.0 eV, with 1 electron between them for every 15 atoms."], "on_the_method": {"known_error": "On compounds with a large volume per atom in our tests, it missed measured formation enthalpies by 0.06 eV per atom and volumes by 1.7% on average. Its competing phases and elements may have used any of our builds. Put on one zero, their energies agreed within 0.13 meV per atom in nine of ten, but about one magnetic run in fifty ended in another state."}}, "run_times": {"relaxation_and_ground_state": ["The learned potential PET-MAD, first guess at the structure, which DFT may not use (15 atoms): 10 s on 4 vCPUs (AMD EPYC).", "r²SCAN+rVV10 single point, 4 runs (15 atoms): from 5 s (4×4×4 k-mesh, light settings) to 19 s (4×4×4 k-mesh, spin-polarised, light settings) on 4 vCPUs (AMD EPYC), summing to 42 s.", "r²SCAN+rVV10 single point, 12 runs (spin-polarised): from 9 s (15 atoms, 36 k-points, light settings) to 63 s (30 atoms, 144 k-points) on 16 vCPUs, summing to 5.5 min.", "r²SCAN+rVV10 relaxation, 3 runs (spin-polarised, 5 steps): from 20 s (30 atoms, 24 k-points) to 25 s (15 atoms, 135 k-points) on 16 vCPUs, summing to 69 s.", "r²SCAN+rVV10 single point (15 atoms, 4×4×4 k-mesh, spin-polarised, light settings): 84 s on 4 vCPUs (AMD EPYC).", "r²SCAN+rVV10 single point with band energies, 2 runs (15 atoms, 288 k-points, spin-polarised): 36 s (bands at 17 k-points) and 54 s (bands at 97 k-points) on 16 vCPUs.", "Together these used 2.3 vCPU-hours."]}}